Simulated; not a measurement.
{"formula": "CeRh2B2C", "space_group": "I4/mmm", "property": "magnetic moments under pressure", "method": {"name": "r²SCAN, from cells of slightly less and more volume with the shape and atoms relaxed, at 0 K", "program": "dft", "known_error": "In our tests of r²SCAN on three strongly magnetic metals, the net moment's fall with pressure was within 12% of the measured one in two of them, but three times too small in YFe₂, and in 29 crystals whose d ln m/d ln V was 1 or more, another meta-GGA found no magnetic order in half, and typically differed by a factor of two in the rest."}, "notes": ["The remaining notes are on the crystal's structure and ground state.", "r²SCAN leaves the 4f electron of trivalent Ce at the Fermi level, which can make an insulator a metal. A partly filled 4f shell has several states in r²SCAN, and a calculation can end in one that is up to 0.1 eV per atom above the lowest.", "r²SCAN can give a metal moments that are too large, or that the real one lacks, and can choose the wrong order."], "values": {"log_moment_slope_with_log_volume": 3.36, "hydrostatic_bulk_modulus_GPa": 205}, "structure": {"cell": {"a": 3.843, "c": 10.17}, "sites": [["Ce", "2a", 0, 0, 0], ["Rh", "4d", 0, 0.5, 0.25], ["B", "4e", 0, 0, 0.3522], ["C", "2b", 0, 0, 0.5]], "relaxed_in": "r²SCAN", "starting_structure": "a measured one from the Crystallography Open Database"}, "ground_state": {"method": "r²SCAN", "program": "dft", "energy_above_hull_meV_per_atom": 0, "magnetic_order": "antiferromagnetic"}, "notes_on_the_results": {"notes": ["With 2% less and more volume (steps of 0.02 in ln V), and the shape and atoms relaxed, in the same magnetic order, the pressure changes by +4.28 and −3.91 GPa, which is a bulk modulus of 205 GPa. Each 1% of volume changes a by 0.34% and c by 0.31%.", "The integral of the spin density's size, which is 0.12 μB per atom, changes by −7.00% when squeezed and by +6.43% when stretched, so d ln m/d ln V is 3.36."]}, "run_times": {"this_property": ["r²SCAN relaxation in a fixed cell, 6 runs (12 atoms, 640 k-points, spin-polarised): from 64 s (1 step) to 2.0 min (3 steps) on 16 vCPUs (AMD EPYC), summing to 9.9 min."]}}